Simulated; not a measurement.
{"formula": "NiIr2Zn3", "space_group": "Cmmm", "property": "electric field gradients and quadrupole couplings", "method": {"name": "r²SCAN", "program": "our DFT code", "known_error": "In our tests on 74 crystals, 83 quadrupole couplings of various elements lay typically 10% from the measured ones, and within 25% four times in five, though small ones can be far off."}, "notes": ["The gradients are for atoms at rest. Vzz is the tensor's principal value of largest size. A coupling is the size of eQVzz/h, for the isotope's tabulated quadrupole moment Q (Stone, IAEA, INDC(NDS)-0833, 2021). A site's number counts its element's sites in the structure's order. The gradients are calculated with harder PAW data than usual, which can change the gradients at elements other than Ir by about a tenth.", "Spin–orbit coupling is left out, which can move the gradients at and beside Ir. In our tests it moved some heavy elements' by next to nothing, and Bi's in Bi₂Se₃ by over half.", "The gradient at Ni and Ir is less sure than the known error says. In our repeats of gradients over 0.3 × 10²¹ V/m² that passed our other checks, our DFT code's and VASP's sizes differed by over a quarter at 17 of 48 sites of Ni and 12 of 44 of Ir, against 4% of all others."], "caution": "Some of these results are doubtful; see the notes after them.", "structure": {"cell": {"a": 4.136, "b": 12.379, "c": 3.04}, "sites": [["Ni", "2a", 0, 0, 0], ["Ir", "4i", 0, 0.3358, 0], ["Zn", "2c", 0.5, 0, 0.5], ["Zn", "4j", 0, 0.1619, 0.5]], "relaxed_in": "r²SCAN", "starting_structure": "a calculated one from the Alexandria database"}, "values": {"sites": {"Ni": {"Vzz_1e21_V_per_m2": 1.14, "asymmetry": 0.87, "isotope": "61Ni", "quadrupole_coupling_size_MHz": 4.48, "highest_NQR_line_MHz": 2.51}, "Zn1": {"Vzz_1e21_V_per_m2": 5.13, "asymmetry": 0.54, "isotope": "67Zn", "quadrupole_coupling_size_MHz": 15.1, "highest_NQR_line_MHz": 4.32}, "Zn2": {"Vzz_1e21_V_per_m2": 2.49, "asymmetry": 0.78, "isotope": "67Zn", "quadrupole_coupling_size_MHz": 7.34, "highest_NQR_line_MHz": 2.01}}}, "ground_state": {"method": "r²SCAN", "program": "our DFT code", "energy_above_hull_meV_per_atom": 26, "magnetic_order": "none"}, "notes_on_the_results": {"notes": ["At Ir, a coarser mesh of k-points changes the gradient by 16%.", "By Löwdin's projections, Ir's d orbitals hold 8.50 electrons, and dxy + dx²−y² − (dxz + dyz)/2 − dz² is +0.03, with z along the axis of Vzz. These counts move charge from anions to cations, so they compare only between sites with like neighbours, and to about 0.03 electron. A positive imbalance makes Vzz more positive, but uneven p orbitals, which aren't counted, often outweigh it.", "At Ni, Zn1 and Zn2, a coarser mesh of k-points may change the gradient by up to a quarter, or by 0.04 × 10²¹ V/m² where it is small.", "Where the asymmetry is near 1, Vzz's sign and axis say little.", "The remaining notes are on the crystal's structure and ground state.", "Spin–orbit coupling takes the ground state's density of states at the Fermi level from 0.40 to 0.49 per eV per atom."]}, "run_times": {"this_property": ["Our DFT code, r²SCAN single point with electric field gradients (6 atoms, 5,100 k-points, 800 eV cutoff): 64 s on 16 vCPUs (AMD EPYC).", "Our DFT code, r²SCAN single point with electric field gradients (6 atoms, 2,496 k-points, 800 eV cutoff): 91 s on 4 vCPUs (AMD EPYC).", "Our DFT code, r²SCAN single point (6 atoms, 1,056 k-points): 28 s on 4 vCPUs (AMD EPYC).", "Together these used 25 vCPU-minutes."]}}